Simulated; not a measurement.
{"formula": "BiXeF9", "space_group": "P-1", "property": "band gap", "method": {"name": "HSE06, without phonons or spin–orbit coupling, but for the values that name the coupling", "program": "dft", "known_error": ""}, "notes": ["The change that spin–orbit coupling makes to the gap is from HSE06 made self-consistent with it.", "Coordinates of k are in the reciprocal axes of the conventional cell."], "structure": {"cell": {"a": 5.577, "b": 7.603, "c": 8.413, "alpha": 79.42, "beta": 69.84, "gamma": 85.88}, "sites": [["Bi", "2i", 0.2082, 0.3445, 0.245], ["Xe", "2i", 0.3037, 0.1676, 0.7144], ["F", "2i", 0.0146, 0.7954, 0.1067], ["F", "2i", 0.0687, 0.1159, 0.2337], ["F", "2i", 0.1418, 0.5527, 0.6752], ["F", "2i", 0.1313, 0.2274, 0.5138], ["F", "2i", 0.269, 0.4441, 0], ["F", "2i", 0.3287, 0.5512, 0.3105], ["F", "2i", 0.3634, 0.8804, 0.4467], ["F", "2i", 0.454, 0.1154, 0.8864], ["F", "2i", 0.4556, 0.7782, 0.787]], "relaxed_in": "r²SCAN+rVV10", "starting_structure": "a measured one from the Crystallography Open Database"}, "values": {"band_gap_eV": 3.86, "gap_type": "direct", "valence_top_at": "zone-boundary point k = (0.5, 0, 0.5)", "conduction_bottom_at": "zone-boundary point k = (0.5, 0, 0.5)", "least_direct_gap_eV": 3.86, "band_gap_with_spin_orbit_eV": 3.93, "least_direct_gap_with_spin_orbit_eV": 3.93}, "ground_state": {"method": "r²SCAN+rVV10", "program": "dft", "energy_above_hull_meV_per_atom": 41, "band_gap_eV": 2.67, "band_gap_with_spin_orbit_eV": 2.73, "magnetic_order": "none"}, "notes_on_the_results": {"notes": ["The remaining notes are on the crystal's structure and ground state.", "Its volume ends 9% smaller than in the measured structure from which it began. The calculation leaves out thermal and zero-point expansion."]}, "run_times": {"this_property": ["HSE06 single point with band energies, 2 runs (22 atoms): 10 s (12 k-points, bands at 2 k-points) and 53 s (36 k-points, bands at 9 k-points) on 16 vCPUs.", "HSE06+SOC single point with band energies (22 atoms, 12 k-points, bands at 2 k-points): 2.3 min on 32 vCPUs (Intel Xeon).", "Together these used 91 vCPU-minutes."]}}